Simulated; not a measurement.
{"formula": "LaSc4Te6", "space_group": "Cmcm", "property": "relaxed structure and formation energy", "method": {"name": "r²SCAN+rVV10", "program": "dft"}, "notes": ["A learned potential took the relaxation's first steps, and DFT finished it. No distortion of lower symmetry was looked for, except any that an order of spins or orbitals brings, so the crystal may be unstable against one.", "The values with spin–orbit coupling rest on a further run, with no atom moved. All the others leave it out.", "The hull is built from a list of measured and predicted phases of these elements, in the same method. Most of those were relaxed by a learned potential and then loosely by DFT, which in a few left the potential's cell as it was.", "In our tests the cohesive energies of 22 transition metals missed by 0.4 eV per atom on average, and a compound carries its elements' errors in proportion.", "The states at the Fermi level are averaged over about 0.1 eV.", "A label such as Sc1 counts that element's sites, in the structure's order.", "The formation energy is relative to double hcp La, hcp Sc (ferromagnetic in r²SCAN+rVV10, unlike the real metal; the moments lower that metal by about 40 meV per Sc atom) and trigonal Te.", "Our list of phases has no other structure of this formula, so none was compared."], "values": {"formation_energy_eV_per_atom": -1.489, "energy_above_hull_meV_per_atom": 38, "cohesive_energy_eV_per_atom": 4.77, "band_gap_eV": 0.0, "states_at_fermi_level_per_eV_per_atom": 0.5, "unenhanced_sommerfeld_coefficient_mJ_per_K2_per_mol_of_atoms": 1.18, "density_g_per_cm3": 5.88, "volume_Å3_per_atom": 27.86, "magnetic_order": "none", "formation_energy_with_spin_orbit_eV_per_atom": -1.48, "band_gap_with_spin_orbit_eV": 0.0, "states_at_fermi_level_with_spin_orbit_per_eV_per_atom": 0.5, "dimensions_of_bonding": 3, "is_polar": false, "nearest_neighbours_Å": {"Sc–Te": 2.91, "La–Te": 3.19}, "neighbours": {"La": "8 Te (2 at 3.19, 4 at 3.24 and 2 at 3.75 Å) [1 more Te at 4.42 Å]", "Sc1": "6 Te (1 at 2.91, 3 at 2.92 and 2 at 2.93 Å) [ScTe₆ octahedron, angles 87 to 94°]", "Sc2": "6 Te (2 at 2.92, 2 at 2.95 and 2 at 2.98 Å) [ScTe₆ octahedron, angles 85 to 97°]", "Te1": "6 Sc (2 at 2.91 and 4 at 2.98 Å)", "Te2": "2 Sc at 2.92 Å and 2 La at 3.19 Å", "Te3": "5 Sc (2 at 2.92, 2 at 2.93 and 1 at 2.95 Å) and 1 La at 3.75 Å", "Te4": "3 Sc (2 at 2.92 and 1 at 2.95 Å) and 2 La at 3.24 Å"}, "shortest_distances_of_other_pairs_Å": {"Sc–Sc": 3.88}, "lowest_mixture_of_other_formulas": [{"formula": "Sc5Te6", "space_group": "P-3m1", "share_of_atoms": 0.8, "formation_energy_eV_per_atom": -1.443, "structure_is_by_analogy": true}, {"formula": "LaTe", "space_group": "Fm-3m", "share_of_atoms": 0.109, "formation_energy_eV_per_atom": -1.842, "structure_is_from": "the Materials Project"}, {"formula": "La2Te3", "space_group": "Pnma", "share_of_atoms": 0.091, "formation_energy_eV_per_atom": -1.885, "structure_is_by_analogy": true}], "energy_above_that_mixture_meV_per_atom": 38}, "structure": {"cell": {"a": 4.196, "b": 13.658, "c": 21.386}, "sites": [["La", "4c", 0, 0.1542, 0.25], ["Sc", "8f", 0, 0.0931, 0.6226], ["Sc", "8f", 0, 0.3557, 0.5357], ["Te", "4a", 0, 0, 0], ["Te", "4c", 0, 0.8303, 0.25], ["Te", "8f", 0, 0.2663, 0.0898], ["Te", "8f", 0, 0.455, 0.658]], "relaxed_in": "r²SCAN+rVV10", "before_relaxation": {"source": "a calculated one from the Alexandria database", "space_group": "Cmcm", "cell": {"a": 4.214, "b": 13.721, "c": 21.46}, "sites": [["La", "4c", 0, 0.1528, 0.25], ["Sc", "8f", 0, 0.0943, 0.6221], ["Sc", "8f", 0, 0.3535, 0.5343], ["Te", "4a", 0, 0, 0], ["Te", "4c", 0, 0.8288, 0.25], ["Te", "8f", 0, 0.2645, 0.0916], ["Te", "8f", 0, 0.4551, 0.6573]]}}, "notes_on_the_results": {"notes": ["Through its 8 Te, La shares faces with 2 La, edges with 10 Sc, and corners with 6 Sc. Through its 6 Te, Sc1 shares edges with 3 La and 7 Sc, and corners with 2 La and 4 Sc (Sc–Te–Sc 138 to 180°). Through its 6 Te, Sc2 shares edges with 2 La and 10 Sc, and corners with 1 La and 4 Sc (Sc–Te–Sc 170 to 180°).", "The relaxed crystal is itself among the listed phases, one from Alexandria.", "No lower state came from starting with parallel or opposed spins."], "on_the_method": {"known_error": "On compounds with a large volume per atom in our tests, it missed measured formation enthalpies by 0.06 eV per atom and volumes by 1.7% on average. Its competing phases and elements may have used any of our builds. Put on one zero, their energies agreed within 0.13 meV per atom in nine of ten, but about one magnetic run in fifty ended in another state."}}, "run_times": {"relaxation_and_ground_state": ["The learned potential PET-MAD, first guess at the structure, which DFT may not use (22 atoms): 14 s on 4 vCPUs (AMD EPYC).", "r²SCAN+rVV10 single point, 14 runs: from 14 s to 51 s (both of those: 22 atoms, 54 k-points, spin-polarised, light settings) on 16 vCPUs, summing to 7.6 min.", "r²SCAN+rVV10 relaxation (22 atoms, 96 k-points, 7 steps): 62 s on 16 vCPUs (Intel Xeon).", "r²SCAN+rVV10 single point with band energies (22 atoms, 80 k-points, bands at 122 k-points): 56 s on 16 vCPUs (Intel Xeon).", "r²SCAN+rVV10 single point with density of states (22 atoms, 54 k-points, 432-point k-mesh for the density of states): 36 s on 16 vCPUs (Intel Xeon).", "r²SCAN+rVV10+SOC single point with density of states (22 atoms, 54 k-points, 432-point k-mesh for the density of states): 2.0 min on 16 vCPUs (Intel Xeon).", "Together these used 3.3 vCPU-hours."]}}